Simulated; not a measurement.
{"formula": "Sc6TaO12", "space_group": "R-3", "property": "electric field gradients and quadrupole couplings", "method": {"name": "r²SCAN", "program": "dft", "known_error": "In our tests on 74 crystals, none a known magnet or with a U, 83 quadrupole couplings lay typically 10% from the measured ones, but small ones can be far off, and in four salts with nearly degenerate d orbitals Fe's Mössbauer splittings were mostly 1.6 to 3 times too large."}, "notes": ["The gradients are for atoms at rest. Vzz is the tensor's principal value of largest size. A coupling is the size of eQVzz/h, for the isotope's tabulated quadrupole moment Q (Stone, IAEA, INDC(NDS)-0833, 2021). A site's number counts its element's sites in the structure's order.", "Spin–orbit coupling is left out, which can move the gradients at and beside Ta. In our tests it moved some heavy elements' by next to nothing, and Bi's in Bi₂Se₃ by over half.", "The gradients are those of the magnetic state, whose order, uneven filling of the orbitals or slight distortion can give a site a gradient or an asymmetry that the structure's symmetry forbids. Where it makes a site's atoms differ, the largest is given. An NQR line leaves out the hyperfine field of that order, which would split it.", "The remaining notes are on the crystal's structure and ground state.", "Without a U, r²SCAN can turn an insulating oxide or halide with moments into a metal.", "r²SCAN can give a metal moments that are too large, or that the real one lacks, and can choose the wrong order."], "caution": "Some of these results are doubtful; see the notes after them.", "structure": {"cell": {"a": 9.285, "c": 8.728}, "sites": [["Sc", "18f", 0.035, 0.2513, 0.642], ["Ta", "3a", 0, 0, 0], ["O", "18f", 0.0257, 0.1928, 0.8801], ["O", "18f", 0.0258, 0.2146, 0.394]], "relaxed_in": "r²SCAN", "starting_structure": "a calculated one from the Alexandria database"}, "values": {"sites": {"Sc": {"Vzz_1e21_V_per_m2": -4.02, "asymmetry": 0.86, "Vzz_axis": "towards a neighbouring O", "isotope": "45Sc", "quadrupole_coupling_size_MHz": 21.4, "highest_NQR_line_MHz": 4.22}, "Ta": {"Vzz_1e21_V_per_m2": 20.3, "asymmetry": 0.0, "isotope": "181Ta", "quadrupole_coupling_size_MHz": 1554, "highest_NQR_line_MHz": 333}, "O1": {"Vzz_1e21_V_per_m2": 1.12, "asymmetry": 0.63, "isotope": "17O", "quadrupole_coupling_size_MHz": 0.693, "highest_NQR_line_MHz": 0.195}, "O2": {"Vzz_1e21_V_per_m2": -1.41, "asymmetry": 0.41, "isotope": "17O", "quadrupole_coupling_size_MHz": 0.872, "highest_NQR_line_MHz": 0.254}}}, "ground_state": {"method": "r²SCAN", "program": "dft", "energy_above_hull_meV_per_atom": 67, "magnetic_order": "ferromagnetic", "kind_of_order_is_decided_in_this_method": false}, "notes_on_the_results": {"notes": ["At Ta, O1 and O2, a coarser mesh of k-points may change the gradient by up to a quarter, or by 0.04 × 10²¹ V/m² where it is small.", "Where the asymmetry is near 1, Vzz's sign and axis say little.", "The remaining notes are on the crystal's structure and ground state.", "The magnetic order is undecided, since no order with opposed spins was tried.", "The ground state's Fermi level lies about 0.2 eV below a gap of about 4.5 eV, with 1 hole between them for every 19 atoms."]}, "run_times": {"this_property": ["r²SCAN single point with electric field gradients, 2 runs (19 atoms, spin-polarised): 41 s (8×8×8 k-mesh) and 84 s (1,024 k-points) on 16 vCPUs (AMD EPYC)."]}}